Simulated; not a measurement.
{"formula": "La3Mg7Ag2", "space_group": "R-3m", "property": "Bader charges", "method": {"name": "r²SCAN, with Bader's analysis of the density", "program": "our DFT code", "known_error": "In our tests on over 100 crystals, our DFT code's and VASP's mean charges of an element differed by 0.01 e in the median, and by about 0.3 e at most, in perchlorates, where our DFT code's match a calculation with all the electrons."}, "notes": ["Sites are numbered by element in the order of the structure's list, and are given only where an element's atoms differ by 0.05 e or more.", "A Bader charge is not an oxidation state: in a salt it's usually smaller, and in an alloy it also counts how the atoms share the space.", "Our own script averages the atoms' charges, and gives any maximum of the density on a bond between two like atoms of a non-metal or metalloid to those atoms.", "Electrons between the atoms, as in an electride, count as an atom's unless the density has a maximum there."], "values": {"mean_charges_e": {"La": 0.92, "Mg": 0.41, "Ag": -2.83}, "charges_of_unlike_sites_e": {"La1": 1.3, "La2": 0.74, "Mg1": -0.22, "Mg2": 0.52}, "mean_basin_volumes_Å3": {"La": 30.7, "Mg": 18.2, "Ag": 44.7}}, "structure": {"cell": {"a": 6.08, "c": 28.965}, "sites": [["La", "3a", 0, 0, 0], ["La", "6c", 0, 0, 0.1459], ["Mg", "3b", 0, 0, 0.5], ["Mg", "18h", 0.1659, 0.8341, 0.2561], ["Ag", "6c", 0, 0, 0.3339]], "relaxed_in": "r²SCAN", "starting_structure": "a calculated one from the Alexandria database"}, "ground_state": {"method": "r²SCAN", "program": "our DFT code", "energy_above_hull_meV_per_atom": 36, "magnetic_order": "none"}, "run_times": {"this_property": ["Our DFT code, r²SCAN single point with Bader charges (12 atoms, 320 k-points): 32 s on 4 vCPUs (AMD EPYC)."]}}